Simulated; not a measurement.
{"formula": "SrPtSi2", "space_group": "Cmcm", "property": "relaxed structure and formation energy", "method": {"name": "r²SCAN", "program": "dft", "known_error": "On alloys and other crystals with few anions or none in our tests, it missed measured formation enthalpies by 0.05 eV per atom and volumes by 1.5% on average. Its competing phases and elements may have used one too. Put on one zero, their energies agreed within 0.13 meV per atom in nine of ten, but about one magnetic run in fifty ended in another state."}, "notes": ["A learned potential took the relaxation's first steps, and DFT finished it. No distortion of lower symmetry was looked for, except any that an order of spins or orbitals brings, so the crystal may be unstable against one.", "The values with spin–orbit coupling rest on a further run, with no atom moved. All the others leave it out.", "The hull is built from a list of measured and predicted phases of these elements, in the same method. Most of those were relaxed by a learned potential and then loosely by DFT, which in a few left the potential's cell as it was.", "In our tests the cohesive energies of 22 transition metals missed by 0.4 eV per atom on average, and a compound carries its elements' errors in proportion.", "The states at the Fermi level are averaged over about 0.1 eV.", "A label such as Si1 counts that element's sites, in the structure's order.", "The formation energy is relative to fcc Sr (ferromagnetic in r²SCAN, unlike the real metal; the moments lower that metal by about 8 meV per Sr atom), fcc Pt and diamond Si.", "Our list of phases has no other structure of this formula, so none was compared."], "structure": {"cell": {"a": 4.448, "b": 17.27, "c": 4.167}, "sites": [["Sr", "4c", 0, 0.1055, 0.25], ["Pt", "4c", 0, 0.3196, 0.25], ["Si", "4c", 0, 0.4608, 0.25], ["Si", "4c", 0, 0.752, 0.25]], "relaxed_in": "r²SCAN", "before_relaxation": {"source": "a calculated one from the Alexandria database", "space_group": "Cmcm", "cell": {"a": 4.451, "b": 17.37, "c": 4.188}, "sites": [["Sr", "4c", 0, 0.1044, 0.25], ["Pt", "4c", 0, 0.3201, 0.25], ["Si", "4c", 0, 0.4617, 0.25], ["Si", "4c", 0, 0.7519, 0.25]]}}, "values": {"formation_energy_eV_per_atom": -0.829, "energy_above_hull_meV_per_atom": 13, "cohesive_energy_eV_per_atom": 5.03, "band_gap_eV": 0.0, "states_at_fermi_level_per_eV_per_atom": 0.4, "unenhanced_sommerfeld_coefficient_mJ_per_K2_per_mol_of_atoms": 0.93, "density_g_per_cm3": 7.03, "volume_Å3_per_atom": 20.0, "magnetic_order": "none", "formation_energy_with_spin_orbit_eV_per_atom": -0.824, "band_gap_with_spin_orbit_eV": 0.0, "states_at_fermi_level_with_spin_orbit_per_eV_per_atom": 0.39, "dimensions_of_bonding": 3, "is_polar": false, "nearest_neighbours_Å": {"Pt–Si": 2.42, "Sr–Si": 3.22}, "neighbours": {"Sr": "10 Si at 3.22 to 3.37 Å and 4 Pt at 3.31 Å", "Pt": "5 Si (2 at 2.42, 1 at 2.44 and 2 at 2.51 Å) and 4 Sr at 3.31 Å", "Si1": "1 Pt at 2.44 Å, 2 Si at 2.48 Å and 6 Sr (4 at 3.26 and 2 at 3.35 Å)", "Si2": "4 Pt (2 at 2.42 and 2 at 2.51 Å), 4 Si at 3.05 Å and 4 Sr (2 at 3.22 and 2 at 3.37 Å)"}, "shortest_distances_of_other_pairs_Å": {"Pt–Pt": 3.88}, "lowest_mixture_of_other_formulas": [{"formula": "SrPtSi3", "space_group": "I4mm", "share_of_atoms": 0.625, "formation_energy_eV_per_atom": -0.69, "structure_is_by_analogy": true}, {"formula": "SrPtSi", "space_group": "P2_13", "share_of_atoms": 0.375, "formation_energy_eV_per_atom": -1.095, "structure_is_from": "the Materials Project"}], "energy_above_that_mixture_meV_per_atom": 13}, "notes_on_the_results": {"notes": ["The relaxed crystal is itself among the listed phases, one from Alexandria.", "No lower state came from starting with parallel or opposed spins."]}, "run_times": {"relaxation_and_ground_state": ["The learned potential PET-MAD, first guess at the structure, which DFT may not use (8 atoms): 11 s on 4 vCPUs (Intel Xeon).", "r²SCAN single point, 9 runs (8 atoms): from 8 s (224 k-points, light settings) to 17 s (224 k-points, spin-polarised, light settings) on 4 vCPUs (AMD EPYC), summing to 1.7 min.", "r²SCAN single point, 4 runs (16 atoms, spin-polarised, light settings): from 10 s (120 k-points) to 19 s (112 k-points) on 16 vCPUs (AMD EPYC), summing to 54 s.", "r²SCAN relaxation, 2 runs (8 atoms): 10 s (280 k-points, 5 steps) and 11 s (512 k-points, 4 steps) on 16 vCPUs (AMD EPYC).", "r²SCAN single point with band energies (8 atoms, 270 k-points, bands at 236 k-points): 9 s on 16 vCPUs (AMD EPYC).", "r²SCAN single point with density of states (8 atoms, 140 k-points, 1,120-point k-mesh for the density of states): 12 s on 16 vCPUs (AMD EPYC).", "r²SCAN+SOC single point with density of states (8 atoms, 140 k-points, 1,120-point k-mesh for the density of states): 25 s on 16 vCPUs (AMD EPYC).", "Together these used 40 vCPU-minutes."]}}